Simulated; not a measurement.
{"formula": "Nb4Mo2Ge3C3", "space_group": "C2/c", "property": "Bader charges", "method": {"name": "r²SCAN, with Bader's analysis of the density", "program": "our DFT code", "known_error": "In our tests on over 100 crystals, our DFT code's and VASP's mean charges of an element differed by 0.01 e in the median, and by about 0.3 e at most, in perchlorates, where our DFT code's match a calculation with all the electrons."}, "notes": ["A Bader charge is not an oxidation state: in a salt it's usually smaller, and in an alloy it also counts how the atoms share the space.", "Our own script averages the atoms' charges, and gives any maximum of the density on a bond between two like atoms of a non-metal or metalloid to those atoms.", "Electrons between the atoms, as in an electride, count as an atom's unless the density has a maximum there."], "values": {"mean_charges_e": {"Nb": 1.42, "Mo": 0.91, "Ge": -0.77, "C": -1.72}, "mean_basin_volumes_Å3": {"Nb": 12.8, "Mo": 13.5, "Ge": 18.9, "C": 10.8}}, "structure": {"cell": {"a": 9.672, "b": 5.585, "c": 12.809, "beta": 104.59}, "sites": [["Nb", "8f", 0.1151, 0.0847, 0.0963], ["Nb", "8f", 0.2186, 0.0831, 0.4036], ["Mo", "8f", 0.0553, 0.4166, 0.9161], ["Ge", "4e", 0, 0.892, 0.25], ["Ge", "8f", 0.1547, 0.4289, 0.251], ["C", "4c", 0.25, 0.25, 0], ["C", "8f", 0.0854, 0.2441, 0.4999]], "relaxed_in": "r²SCAN", "starting_structure": "a calculated one from the Open Quantum Materials Database"}, "ground_state": {"method": "r²SCAN", "program": "our DFT code", "energy_above_hull_meV_per_atom": 45, "magnetic_order": "none"}, "run_times": {"this_property": ["Our DFT code, r²SCAN single point with Bader charges (24 atoms, 288 k-points): 43 s on 16 vCPUs (Intel Xeon)."]}}